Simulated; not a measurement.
{"formula": "Ba2CdZnO2Te2", "space_group": "P3m1", "property": "band gap", "method": {"name": "HSE06, without phonons or spin–orbit coupling, but for the values that name the coupling", "program": "dft", "known_error": "In our tests on 150 semiconductors to which it gave 1 to 4 eV, HSE06 missed the measured gap by 0.3 eV on average, and was up to about 1 eV too narrow in ionic ones."}, "notes": ["The change that spin–orbit coupling makes to the gap is from HSE06 made self-consistent with it.", "In our tests on 16 gaps under 4 eV, HSE06 with the coupling was 0.2 eV narrower than measured on average, and it can be 1 eV narrower in an ionic crystal."], "structure": {"cell": {"a": 4.364, "c": 12.924}, "sites": [["Ba", "1a", 0, 0, 0], ["Ba", "1b", "1/3", "2/3", 0.4855], ["Cd", "1c", "2/3", "1/3", 0.6978], ["Zn", "1c", "2/3", "1/3", 0.1976], ["O", "1c", "2/3", "1/3", 0.0516], ["O", "1c", "2/3", "1/3", 0.5338], ["Te", "1a", 0, 0, 0.2763], ["Te", "1b", "1/3", "2/3", 0.792]], "relaxed_in": "r²SCAN+rVV10", "starting_structure": "a calculated one from the Open Quantum Materials Database"}, "values": {"band_gap_eV": 2.68, "gap_type": "direct", "valence_top_at": "Γ", "conduction_bottom_at": "Γ", "least_direct_gap_eV": 2.68, "band_gap_with_spin_orbit_eV": 2.39, "least_direct_gap_with_spin_orbit_eV": 2.39}, "ground_state": {"method": "r²SCAN+rVV10", "program": "dft", "energy_above_hull_meV_per_atom": 21, "band_gap_eV": 2.22, "band_gap_with_spin_orbit_eV": 1.96, "magnetic_order": "none"}, "run_times": {"this_property": ["HSE06 single point, 2 runs (8 atoms): 9 s (36 k-points) and 14 s (54 k-points) on 16 vCPUs (Intel Xeon).", "HSE06+SOC single point (8 atoms, 36 k-points): 66 s on 16 vCPUs (Intel Xeon).", "Together these used 24 vCPU-minutes."]}}